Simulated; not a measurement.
{"formula": "TcBr2", "space_group": "C2/m", "property": "electric field gradients and quadrupole couplings", "method": {"name": "r²SCAN+rVV10", "program": "dft", "known_error": "In our tests on 74 crystals, 83 quadrupole couplings of various elements lay typically 10% from the measured ones, and within 25% four times in five, though small ones can be far off."}, "notes": ["The gradients are for atoms at rest. Vzz is the tensor's principal value of largest size. A coupling is the size of eQVzz/h, for the isotope's tabulated quadrupole moment Q (Stone, IAEA, INDC(NDS)-0833, 2021). A site's number counts its element's sites in the structure's order."], "caution": "The crystal's structure or ground state is in some doubt; see the notes after the results.", "values": {"sites": {"Tc": {"Vzz_1e21_V_per_m2": 35.1, "asymmetry": 0.08, "isotope": "99Tc", "quadrupole_coupling_size_MHz": 109, "highest_NQR_line_MHz": 18.2}, "Br1": {"Vzz_1e21_V_per_m2": -26.3, "asymmetry": 0.31, "Vzz_axis": "at 85° to its shortest bond (to Tc)", "isotope": "79Br", "quadrupole_coupling_size_MHz": 197, "highest_NQR_line_MHz": 99.9}, "Br2": {"Vzz_1e21_V_per_m2": -25.6, "asymmetry": 0.32, "Vzz_axis": "at 85° to its shortest bond (to Tc)", "isotope": "79Br", "quadrupole_coupling_size_MHz": 191, "highest_NQR_line_MHz": 97.1}}}, "structure": {"cell": {"a": 13.127, "b": 3.603, "c": 7.276, "beta": 110.21}, "sites": [["Tc", "4i", 0.014, 0, 0.152], ["Br", "4i", 0.3448, 0, 0.7115], ["Br", "4i", 0.3897, 0, 0.2018]], "relaxed_in": "r²SCAN+rVV10", "starting_structure": "a calculated one from the Alexandria database"}, "ground_state": {"method": "r²SCAN+rVV10", "program": "dft", "energy_above_hull_meV_per_atom": 24, "magnetic_order": "none"}, "notes_on_the_results": {"notes": ["By Löwdin's projections, Br1's p orbital along the axis of Vzz holds 1.92 electrons, and the two across it 1.68 each on average; Br2's p orbital along the axis of Vzz holds 1.92 electrons, and the two across it 1.68 each on average. These counts move charge from anions to cations, so they compare only between sites with like neighbours, and to about 0.03 electron. In our tests such counts followed large changes of a gradient, but not always those of about 10%.", "The remaining notes are on the crystal's structure and ground state.", "At its size, the gap in r²SCAN+rVV10 is typically 20 to 40% too narrow, by our tests, and can be under half the real one."]}, "run_times": {"this_property": ["r²SCAN+rVV10 single point with electric field gradients (6 atoms, 225 k-points): 19 s on 4 vCPUs (Intel Xeon).", "r²SCAN+rVV10 single point (6 atoms, 225 k-points): 37 s on 4 vCPUs (Intel Xeon).", "Together these used 3.7 vCPU-minutes."]}}